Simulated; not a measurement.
{"material": "CuSe₂ on ZnO(10-10)", "family": "contacts to zinc oxide and gallium oxide", "design": {"semiconductor": "ZnO", "face": "(10-10)", "contact": "CuSe2"}, "name": "CuSe₂ on ZnO(10-10)", "semiconductor": "ZnO", "semiconductor_face": "(10-10)", "contact": "CuSe2", "contact_structure": "relaxed from COD 4105298", "contact_space_group": "Pnnm", "spin": "none, so any magnetic order is left out", "terminating_element": null, "segregated_element": null, "method": "Periodic cells of alternating semiconductor and contact, each with two interfaces and its own orientation of the contact, which takes the strain. The learned potential PET-MAD chose each cell's endings and arrangement. Our DFT code then relaxed all but the semiconductor's middle in r²SCAN (PAW, 480 eV). A barrier joins r²SCAN's Fermi level to the bulk's HSE06 band edges through the electrostatic potential in that middle, with spin–orbit coupling in the valence edge. It and the interface energy are means of the cell's two interfaces. The interface energy is against the bulk semiconductor and the strained contact, whose strain energy is the learned potential's, at the chemical potentials given, which are in the middle of any range that is left free, and against the pure element for any added atoms. That with no reservoir has each cell at the potentials that favour it least, of those that the two crystals allow. A relaxation has settled once its forces are under 0.12 eV/Å and the next step promises under 0.03 eV, or once they are under 0.35 eV/Å and two steps have gained under 0.03 eV.", "check_against_measurements": {"summary": "This method failed its comparison with measurements on such contacts. Against published electron barriers of 28 contacts on ZnO and β-Ga₂O₃, it was 0.57 eV off (root mean square), and 0.28 eV too low on average. The difference between two contacts was 0.75 eV off, which is worse than the 0.25 eV of predicting none, as it makes barriers vary with the metal far more than measured ones do. Compounds and interface energies are unchecked. That comparison came before the search was made to favour stoichiometric faces, and a rerun of most of its cases was still worse than predicting none. The calculated gaps of ZnO and β-Ga₂O₃ are only 2.50 and 4.19 eV, against a measured 3.35 (as quoted in Allen's thesis, University of Canterbury, 2008) and 4.88 (as quoted by Mock et al., Physical Review B 96, 245205, 2017), so hole barriers are probably too low. So these values are this method's, and aren't known to be a real contact's.", "properties": {}}, "notes": ["every interface is clean and at 0 K; the search lets the outer 3 to 4 Å of each crystal mix, which for a reactive metal can take up most or all of the contact, as that may be only 11 Å thick", "the search is short and can miss the lowest arrangement, and the barriers have no image lowering or band bending", "the k-mesh is shifted to leave out the zone's centre, so states at a band's very edge aren't sampled; a negative barrier means that the Fermi level lies in the band, and its size is rough", "VASP supplied the band edges' small steps from the k-mesh to the true extrema, and the spin–orbit shift", "in choosing the cells, any more or less O than a stoichiometric face has was priced at whichever end of the semiconductor's range of chemical potentials favours it least"], "caution": "Some of these results are doubtful; see the notes after them.", "electron_barrier_eV": 0.65, "hole_barrier_eV": 1.85, "hse06_band_gap_eV": 2.5, "interface_energy_J_per_m2": 0.96, "interface_energy_with_no_reservoir_J_per_m2": 1.03, "values_are": "means over the cells", "cells_without_a_result": 0, "barrier_standard_error_eV": 0.19, "barrier_standard_error_is": "from the difference between a cell's two interfaces", "chemical_potentials_against_the_elements_eV": {"Zn": -1.64, "O": -1.64, "Cu": -0.2, "Se": -0.1}, "cells": [{"contact_face": "(001)", "contact_strains_percent": [4.6, 4.0], "area_angstrom2": 33.8, "formula": "Cu10O32Se16Zn32", "electron_barrier_eV": 0.6, "hole_barrier_eV": 1.9, "interface_energy_J_per_m2": 0.83, "rough_electron_barriers_at_the_semiconductors_upper_and_lower_faces_from_the_field_in_its_middle_eV": [0.48, 0.72], "k_mesh": [6, 4, 1], "largest_force_eV_per_angstrom": 0.095, "relaxation_settled": true, "thickest_mixed_layer_angstrom": 0.0, "contact_atoms": 26, "contact_atoms_over_3.6_angstrom_from_the_semiconductors": 17, "structure_from_the_learned_potential": {"lattice_angstrom": [[0.0, 5.226, 0.0], [-6.478, 0.0, 0.0], [-2.202, 2.014, 38.685]], "species": ["Cu", "Se", "Se", "Se", "Cu", "Cu", "O", "Zn", "O", "Zn", "Zn", "O", "O", "Zn", "O", "Zn", "O", "Zn", "O", "Zn", "O", "Zn", "Zn", "O", "Zn", "O", "Zn", "O", "Zn", "O", "Zn", "O", "Zn", "O", "Zn", "O", "Zn", "O", "Zn", "O", "Zn", "O", "Zn", "O", "Zn", "O", "Zn", "O", "Zn", "O", "Zn", "O", "Zn", "O", "Zn", "Zn", "O", "O", "Zn", "O", "O", "Zn", "O", "Zn", "Zn", "O", "Zn", "O", "O", "Zn", "Cu", "Cu", "Se", "Se", "Se", "Cu", "Se", "Se", "Se", "Se", "Cu", "Cu", "Se", "Se", "Se", "Se", "Cu", "Cu", "Se", "Se"], "cartesian_positions_angstrom": [[-1.64, 4.986, -14.157], [-3.846, 3.856, -13.722], [-5.503, 0.262, -12.869], [-1.924, 1.137, -12.262], [-2.15, 3.549, -12.055], [-4.272, 2.074, -11.996], [-4.807, 3.178, -10.378], [-4.892, 5.156, -10.359], [-1.628, 3.38, -10.176], [-1.64, 0.112, -10.069], [-6.438, 2.636, -9.429], [-6.419, 0.654, -9.321], [-3.354, 0.633, -9.287], [-3.253, 2.624, -9.3], [-6.465, 3.24, -7.52], [-6.462, 5.22, -7.454], [-3.242, 3.245, -7.443], [-3.268, 5.222, -7.42], [-1.618, 0.632, -6.549], [-1.596, 2.619, -6.552], [-4.874, 0.639, -6.503], [-4.875, 2.615, -6.535], [-4.86, -0.0, -4.647], [-4.86, 3.249, -4.668], [-1.619, 0.008, -4.672], [-1.616, 3.25, -4.68], [0.0, 2.62, -3.74], [0.0, 0.64, -3.74], [-3.239, 2.62, -3.74], [-3.239, 0.64, -3.74], [-3.239, 0.008, -1.87], [-3.239, 3.253, -1.87], [0.0, 0.008, -1.87], [0.0, 3.253, -1.87], [-4.858, 2.62, -0.935], [-4.858, 0.64, -0.935], [-1.619, 2.62, -0.935], [-1.619, 0.64, -0.935], [-1.619, 0.008, 0.935], [-1.619, 3.253, 0.935], [-4.858, 0.008, 0.935], [-4.858, 3.253, 0.935], [-3.239, 2.62, 1.87], [-3.239, 0.64, 1.87], [0.0, 2.62, 1.87], [0.0, 0.64, 1.87], [0.0, 0.008, 3.74], [0.0, 3.253, 3.74], [-3.239, 0.008, 3.74], [-3.239, 3.253, 3.74], [-1.617, 2.618, 4.659], [-1.62, 0.638, 4.673], [-4.86, 2.619, 4.661], [-4.858, 0.638, 4.674], [-1.622, 5.231, 6.537], [-4.86, 5.231, 6.539], [-1.607, 3.25, 6.529], [-4.868, 3.249, 6.533], [-3.236, 2.605, 7.416], [-3.24, 0.629, 7.476], [-6.481, 0.634, 7.481], [-6.478, 2.615, 7.465], [-3.228, 3.256, 9.273], [-0.01, 5.236, 9.343], [-3.241, 5.228, 9.352], [-6.479, 3.248, 9.361], [-4.829, 2.636, 10.217], [-4.858, 0.653, 10.249], [-1.633, 0.657, 10.26], [-1.64, 2.643, 10.246], [-5.18, 0.363, 12.124], [-1.303, 0.404, 12.138], [-4.416, 3.276, 12.559], [-2.046, 3.289, 12.607], [-6.466, 0.828, 13.967], [-0.147, 4.701, 15.935], [-2.739, 0.322, 15.902], [-4.261, 3.827, 15.932], [-0.965, 3.067, 17.531], [-5.98, 1.218, 17.648], [-3.519, 2.09, 17.54], [-0.303, 4.706, 19.403], [-2.768, 0.421, 19.357], [-4.201, 3.795, 19.343], [-0.994, 3.007, 21.278], [-5.998, 1.15, 21.156], [-3.484, 2.032, 21.175], [-0.113, 4.686, 22.846], [-2.761, 0.272, 23.032], [-4.257, 3.634, 22.899]]}, "structure_relaxed_in_r2scan": {"lattice_angstrom": [[0.0, 5.226, 0.0], [-6.478, 0.0, 0.0], [-2.181, 2.017, 38.712]], "species": ["Cu", "Se", "Se", "Se", "Cu", "Cu", "O", "Zn", "O", "Zn", "Zn", "O", "O", "Zn", "O", "Zn", "O", "Zn", "O", "Zn", "O", "Zn", "Zn", "O", "Zn", "O", "Zn", "O", "Zn", "O", "Zn", "O", "Zn", "O", "Zn", "O", "Zn", "O", "Zn", "O", "Zn", "O", "Zn", "O", "Zn", "O", "Zn", "O", "Zn", "O", "Zn", "O", "Zn", "O", "Zn", "Zn", "O", "O", "Zn", "O", "O", "Zn", "O", "Zn", "Zn", "O", "Zn", "O", "O", "Zn", "Cu", "Cu", "Se", "Se", "Se", "Cu", "Se", "Se", "Se", "Se", "Cu", "Cu", "Se", "Se", "Se", "Se", "Cu", "Cu", "Se", "Se"], "cartesian_positions_angstrom": [[-1.633, 4.993, -14.179], [-3.825, 3.846, -13.738], [-5.504, 0.23, -12.853], [-1.888, 1.162, -12.273], [-2.154, 3.554, -12.033], [-4.285, 2.095, -12.045], [-4.803, 3.185, -10.359], [-4.894, 5.157, -10.369], [-1.63, 3.397, -10.154], [-1.642, 0.128, -10.088], [-6.437, 2.64, -9.436], [-6.421, 0.657, -9.316], [-3.355, 0.634, -9.286], [-3.254, 2.622, -9.306], [-6.465, 3.241, -7.511], [-6.462, 5.219, -7.463], [-3.243, 3.243, -7.436], [-3.269, 5.218, -7.432], [-1.619, 0.631, -6.549], [-1.597, 2.616, -6.557], [-4.874, 0.636, -6.501], [-4.874, 2.61, -6.538], [-4.859, -0.003, -4.651], [-4.86, 3.247, -4.664], [-1.618, 0.006, -4.678], [-1.616, 3.249, -4.676], [0.0, 2.62, -3.74], [0.0, 0.64, -3.74], [-3.239, 2.62, -3.74], [-3.239, 0.64, -3.74], [-3.239, 0.008, -1.87], [-3.239, 3.253, -1.87], [0.0, 0.008, -1.87], [0.0, 3.253, -1.87], [-4.858, 2.62, -0.935], [-4.858, 0.64, -0.935], [-1.619, 2.62, -0.935], [-1.619, 0.64, -0.935], [-1.619, 0.008, 0.935], [-1.619, 3.253, 0.935], [-4.858, 0.008, 0.935], [-4.858, 3.253, 0.935], [-3.239, 2.62, 1.87], [-3.239, 0.64, 1.87], [0.0, 2.62, 1.87], [0.0, 0.64, 1.87], [0.0, 0.008, 3.74], [0.0, 3.253, 3.74], [-3.239, 0.008, 3.74], [-3.239, 3.253, 3.74], [-1.617, 2.616, 4.664], [-1.619, 0.636, 4.67], [-4.86, 2.616, 4.667], [-4.858, 0.636, 4.671], [-1.62, 5.225, 6.54], [-4.858, 5.225, 6.543], [-1.606, 3.245, 6.529], [-4.868, 3.244, 6.534], [-3.235, 2.599, 7.428], [-3.238, 0.625, 7.468], [-6.479, 0.63, 7.472], [-6.478, 2.609, 7.478], [-3.226, 3.25, 9.274], [-0.006, 5.23, 9.348], [-3.236, 5.222, 9.358], [-6.477, 3.244, 9.36], [-4.826, 2.637, 10.239], [-4.855, 0.659, 10.229], [-1.627, 0.666, 10.24], [-1.64, 2.646, 10.27], [-5.172, 0.354, 12.114], [-1.278, 0.398, 12.126], [-4.406, 3.301, 12.567], [-2.042, 3.322, 12.612], [-6.443, 0.877, 13.941], [-0.165, 4.728, 15.898], [-2.753, 0.317, 15.886], [-4.28, 3.811, 15.942], [-0.948, 3.104, 17.563], [-6.007, 1.224, 17.673], [-3.519, 2.077, 17.54], [-0.318, 4.708, 19.416], [-2.798, 0.452, 19.357], [-4.19, 3.792, 19.338], [-0.97, 3.017, 21.246], [-6.014, 1.13, 21.166], [-3.456, 2.024, 21.2], [-0.15, 4.699, 22.877], [-2.746, 0.262, 23.026], [-4.252, 3.631, 22.888]]}}, {"contact_face": "(100)", "contact_strains_percent": [1.5, -4.8], "area_angstrom2": 67.7, "formula": "Cu16O64Se28Zn64", "electron_barrier_eV": 0.71, "hole_barrier_eV": 1.79, "interface_energy_J_per_m2": 1.09, "rough_electron_barriers_at_the_semiconductors_upper_and_lower_faces_from_the_field_in_its_middle_eV": [1.07, 0.35], "k_mesh": [4, 2, 1], "largest_force_eV_per_angstrom": 0.086, "relaxation_settled": true, "thickest_mixed_layer_angstrom": 0.0, "contact_atoms": 44, "contact_atoms_over_3.6_angstrom_from_the_semiconductors": 29, "structure_from_the_learned_potential": {"lattice_angstrom": [[3.239, 5.226, 0.0], [-9.716, 5.226, 0.0], [-2.267, 3.741, 36.356]], "species": ["Cu", "Cu", "Cu", "Se", "Se", "Se", "Se", "Se", "Se", "Cu", "Cu", "Cu", "Cu", "O", "Zn", "Zn", "O", "Zn", "O", "O", "Zn", "O", "Zn", "Zn", "O", "Zn", "O", "O", "Zn", "Zn", "O", "O", "O", "Zn", "Zn", "O", "Zn", "O", "O", "O", "O", "Zn", "Zn", "Zn", "Zn", "Zn", "O", "Zn", "O", "Zn", "O", "Zn", "O", "Zn", "O", "Zn", "O", "Zn", "O", "Zn", "O", "Zn", "O", "Zn", "O", "Zn", "O", "Zn", "O", "Zn", "O", "Zn", "O", "Zn", "O", "Zn", "O", "Zn", "O", "Zn", "O", "Zn", "O", "Zn", "O", "Zn", "O", "Zn", "O", "Zn", "O", "Zn", "O", "Zn", "O", "Zn", "O", "Zn", "O", "Zn", "O", "Zn", "O", "Zn", "O", "Zn", "O", "Zn", "O", "Zn", "Zn", "Zn", "Zn", "O", "O", "O", "O", "Zn", "O", "O", "Zn", "Zn", "O", "O", "Zn", "O", "O", "Zn", "O", "Zn", "O", "Zn", "Zn", "Zn", "O", "O", "Zn", "Zn", "Zn", "O", "O", "Cu", "Se", "Cu", "Se", "Se", "Se", "Se", "Se", "Se", "Se", "Cu", "Cu", "Cu", "Cu", "Se", "Se", "Se", "Se", "Se", "Se", "Se", "Se", "Cu", "Cu", "Cu", "Se", "Se", "Se", "Se", "Se", "Se"], "cartesian_positions_angstrom": [[-1.62, 2.387, -14.604], [-8.145, 5.834, -14.731], [-4.852, 4.312, -14.689], [-6.163, 9.091, -13.724], [-2.918, 7.723, -13.585], [0.029, 4.244, -13.082], [-2.287, 1.376, -12.5], [-7.276, 6.052, -12.519], [-3.977, 5.004, -12.475], [-5.086, 7.39, -12.287], [1.855, 3.046, -12.192], [-2.002, 3.815, -12.033], [-4.322, 2.511, -12.004], [-4.906, 8.362, -10.431], [-8.072, 5.109, -10.404], [1.654, 5.355, -10.265], [1.649, 3.407, -10.262], [-4.913, 5.042, -10.195], [-4.896, 3.046, -10.162], [-1.605, 3.378, -10.105], [-1.633, 5.298, -9.85], [0.087, 0.668, -9.438], [-6.488, 7.786, -9.412], [0.073, 2.656, -9.389], [-6.497, 5.79, -9.347], [-3.373, 7.798, -9.363], [0.066, 5.907, -9.26], [-3.353, 5.818, -9.238], [-3.213, 2.66, -9.239], [-6.452, 10.45, -7.539], [-6.477, 8.465, -7.543], [0.02, 3.234, -7.484], [-3.27, 8.444, -7.488], [-6.498, 5.2, -7.461], [0.042, 5.2, -7.385], [-3.238, 3.25, -7.379], [-3.28, 5.22, -7.344], [1.675, 5.851, -6.545], [-1.609, 5.849, -6.531], [-8.109, 5.855, -6.552], [-4.912, 5.864, -6.505], [-8.071, 7.836, -6.553], [-4.894, 7.847, -6.538], [-1.656, 7.833, -6.532], [-1.582, 2.607, -6.522], [-1.618, 5.227, -4.647], [-1.615, 3.25, -4.665], [1.628, 5.227, -4.662], [1.622, 3.246, -4.688], [-4.865, 5.222, -4.641], [-4.862, 3.245, -4.67], [-8.1, 5.238, -4.673], [-4.861, 8.481, -4.678], [-3.239, 2.62, -3.74], [0.0, 5.866, -3.74], [0.0, 2.62, -3.74], [0.0, 0.64, -3.74], [-3.239, 7.846, -3.74], [-3.239, 5.866, -3.74], [-6.478, 7.846, -3.74], [-6.478, 5.866, -3.74], [0.0, 5.233, -1.87], [0.0, 3.253, -1.87], [0.0, 0.008, -1.87], [-6.478, 8.479, -1.87], [-3.239, 5.233, -1.87], [-3.239, 3.253, -1.87], [-6.478, 5.233, -1.87], [-3.239, 8.479, -1.87], [-1.619, 2.62, -0.935], [1.619, 5.866, -0.935], [1.619, 2.62, -0.935], [-8.097, 5.866, -0.935], [-4.858, 2.62, -0.935], [-1.619, 5.866, -0.935], [-4.858, 7.846, -0.935], [-4.858, 5.866, -0.935], [1.619, 5.233, 0.935], [1.619, 3.253, 0.935], [-8.097, 5.233, 0.935], [-4.858, 8.479, 0.935], [-1.619, 5.233, 0.935], [-1.619, 3.253, 0.935], [-4.858, 5.233, 0.935], [-4.858, 3.253, 0.935], [0.0, 2.62, 1.87], [0.0, 0.64, 1.87], [-6.478, 7.846, 1.87], [-6.478, 5.866, 1.87], [-3.239, 2.62, 1.87], [0.0, 5.866, 1.87], [-3.239, 7.846, 1.87], [-3.239, 5.866, 1.87], [0.0, 0.008, 3.74], [-6.478, 8.479, 3.74], [-6.478, 5.233, 3.74], [-3.239, 8.479, 3.74], [0.0, 5.233, 3.74], [0.0, 3.253, 3.74], [-3.239, 5.233, 3.74], [-3.239, 3.253, 3.74], [1.62, 2.619, 4.651], [-8.097, 5.866, 4.663], [-4.854, 7.841, 4.66], [-4.861, 5.863, 4.665], [-1.623, 2.622, 4.669], [1.623, 5.867, 4.672], [-4.859, 2.616, 4.669], [-1.619, 5.862, 4.672], [-4.859, 5.234, 6.536], [-8.096, 5.226, 6.527], [-1.617, 5.241, 6.556], [1.634, 5.254, 6.557], [1.626, 3.268, 6.508], [-4.838, 8.474, 6.525], [-4.876, 3.253, 6.538], [-1.644, 3.253, 6.54], [0.008, 2.622, 7.396], [0.01, 5.866, 7.467], [-3.252, 5.858, 7.465], [-6.473, 7.847, 7.408], [-3.271, 2.611, 7.46], [0.03, 0.646, 7.483], [-6.485, 5.87, 7.458], [-3.238, 7.828, 7.481], [-6.477, 8.511, 9.256], [-0.023, 3.253, 9.275], [-3.204, 5.238, 9.372], [-3.292, 3.257, 9.363], [-0.008, 5.252, 9.4], [-3.246, 8.497, 9.361], [-6.486, 5.247, 9.321], [-9.674, 5.268, 9.391], [-1.643, 2.495, 9.967], [-1.62, 5.852, 10.2], [1.65, 5.868, 10.212], [1.616, 2.674, 10.168], [-1.644, 7.743, 10.286], [-4.885, 7.863, 10.202], [-4.86, 5.92, 10.204], [-8.041, 5.932, 10.347], [-5.104, 5.142, 11.937], [1.456, 3.968, 12.261], [-7.558, 5.822, 12.278], [-5.417, 8.744, 12.461], [-5.024, 3.012, 12.774], [-2.71, 2.849, 13.369], [-2.523, 5.199, 13.967], [0.807, 2.153, 13.514], [-5.672, 6.707, 13.61], [-0.416, 5.114, 15.161], [-2.834, 2.075, 15.702], [-6.695, 8.002, 17.163], [0.858, 3.041, 15.798], [-2.418, 4.915, 16.402], [-6.857, 9.779, 15.567], [-2.851, 9.366, 15.886], [-7.289, 5.672, 17.168], [-0.777, 1.43, 16.766], [-4.108, 3.5, 17.138], [-4.787, 7.718, 18.519], [-8.434, 9.283, 18.31], [-1.806, 5.864, 18.463], [-4.042, 9.921, 19.398], [-7.251, 11.332, 19.246], [-0.875, 7.976, 19.53], [-5.798, 6.472, 20.298], [-9.142, 8.079, 20.15], [-2.668, 4.628, 20.258], [-5.925, 10.072, 20.85], [0.511, 6.399, 20.728], [-2.798, 8.193, 20.97]]}, "structure_relaxed_in_r2scan": {"lattice_angstrom": [[3.239, 5.226, 0.0], [-9.716, 5.226, 0.0], [-2.229, 3.678, 36.395]], "species": ["Cu", "Cu", "Cu", "Se", "Se", "Se", "Se", "Se", "Se", "Cu", "Cu", "Cu", "Cu", "O", "Zn", "Zn", "O", "Zn", "O", "O", "Zn", "O", "Zn", "Zn", "O", "Zn", "O", "O", "Zn", "Zn", "O", "O", "O", "Zn", "Zn", "O", "Zn", "O", "O", "O", "O", "Zn", "Zn", "Zn", "Zn", "Zn", "O", "Zn", "O", "Zn", "O", "Zn", "O", "Zn", "O", "Zn", "O", "Zn", "O", "Zn", "O", "Zn", "O", "Zn", "O", "Zn", "O", "Zn", "O", "Zn", "O", "Zn", "O", "Zn", "O", "Zn", "O", "Zn", "O", "Zn", "O", "Zn", "O", "Zn", "O", "Zn", "O", "Zn", "O", "Zn", "O", "Zn", "O", "Zn", "O", "Zn", "O", "Zn", "O", "Zn", "O", "Zn", "O", "Zn", "O", "Zn", "O", "Zn", "O", "Zn", "Zn", "Zn", "Zn", "O", "O", "O", "O", "Zn", "O", "O", "Zn", "Zn", "O", "O", "Zn", "O", "O", "Zn", "O", "Zn", "O", "Zn", "Zn", "Zn", "O", "O", "Zn", "Zn", "Zn", "O", "O", "Cu", "Se", "Cu", "Se", "Se", "Se", "Se", "Se", "Se", "Se", "Cu", "Cu", "Cu", "Cu", "Se", "Se", "Se", "Se", "Se", "Se", "Se", "Se", "Cu", "Cu", "Cu", "Se", "Se", "Se", "Se", "Se", "Se"], "cartesian_positions_angstrom": [[-1.644, 2.425, -14.604], [-8.161, 5.799, -14.756], [-4.782, 4.288, -14.714], [-6.178, 9.11, -13.761], [-2.958, 7.841, -13.615], [0.081, 4.226, -13.136], [-2.347, 1.377, -12.479], [-7.258, 6.058, -12.529], [-3.931, 5.014, -12.453], [-5.073, 7.419, -12.306], [1.921, 3.072, -12.174], [-1.94, 3.809, -12.047], [-4.397, 2.53, -12.038], [-4.908, 8.371, -10.414], [-8.069, 5.115, -10.416], [1.648, 5.378, -10.277], [1.651, 3.424, -10.253], [-4.916, 5.026, -10.209], [-4.898, 3.032, -10.137], [-1.611, 3.382, -10.098], [-1.645, 5.31, -9.887], [0.09, 0.675, -9.438], [-6.49, 7.785, -9.413], [0.07, 2.663, -9.396], [-6.494, 5.79, -9.35], [-3.378, 7.791, -9.356], [0.055, 5.902, -9.254], [-3.36, 5.81, -9.229], [-3.214, 2.657, -9.24], [-6.45, 10.45, -7.551], [-6.477, 8.467, -7.535], [0.02, 3.23, -7.478], [-3.27, 8.447, -7.472], [-6.496, 5.2, -7.47], [0.039, 5.197, -7.393], [-3.237, 3.248, -7.37], [-3.28, 5.216, -7.347], [1.675, 5.849, -6.547], [-1.608, 5.849, -6.526], [-8.108, 5.855, -6.554], [-4.912, 5.865, -6.501], [-8.071, 7.834, -6.556], [-4.894, 7.845, -6.537], [-1.654, 7.83, -6.532], [-1.583, 2.603, -6.525], [-1.618, 5.224, -4.65], [-1.615, 3.249, -4.663], [1.629, 5.226, -4.667], [1.622, 3.246, -4.685], [-4.865, 5.221, -4.643], [-4.863, 3.245, -4.665], [-8.099, 5.238, -4.678], [-4.862, 8.482, -4.673], [-3.239, 2.62, -3.74], [0.0, 5.866, -3.74], [0.0, 2.62, -3.74], [0.0, 0.64, -3.74], [-3.239, 7.846, -3.74], [-3.239, 5.866, -3.74], [-6.478, 7.846, -3.74], [-6.478, 5.866, -3.74], [0.0, 5.233, -1.87], [0.0, 3.253, -1.87], [0.0, 0.008, -1.87], [-6.478, 8.479, -1.87], [-3.239, 5.233, -1.87], [-3.239, 3.253, -1.87], [-6.478, 5.233, -1.87], [-3.239, 8.479, -1.87], [-1.619, 2.62, -0.935], [1.619, 5.866, -0.935], [1.619, 2.62, -0.935], [-8.097, 5.866, -0.935], [-4.858, 2.62, -0.935], [-1.619, 5.866, -0.935], [-4.858, 7.846, -0.935], [-4.858, 5.866, -0.935], [1.619, 5.233, 0.935], [1.619, 3.253, 0.935], [-8.097, 5.233, 0.935], [-4.858, 8.479, 0.935], [-1.619, 5.233, 0.935], [-1.619, 3.253, 0.935], [-4.858, 5.233, 0.935], [-4.858, 3.253, 0.935], [0.0, 2.62, 1.87], [0.0, 0.64, 1.87], [-6.478, 7.846, 1.87], [-6.478, 5.866, 1.87], [-3.239, 2.62, 1.87], [0.0, 5.866, 1.87], [-3.239, 7.846, 1.87], [-3.239, 5.866, 1.87], [0.0, 0.008, 3.74], [-6.478, 8.479, 3.74], [-6.478, 5.233, 3.74], [-3.239, 8.479, 3.74], [0.0, 5.233, 3.74], [0.0, 3.253, 3.74], [-3.239, 5.233, 3.74], [-3.239, 3.253, 3.74], [1.62, 2.617, 4.658], [-8.096, 5.865, 4.661], [-4.854, 7.84, 4.668], [-4.862, 5.862, 4.661], [-1.624, 2.619, 4.675], [1.624, 5.866, 4.667], [-4.859, 2.614, 4.677], [-1.62, 5.862, 4.666], [-4.863, 5.23, 6.538], [-8.095, 5.222, 6.532], [-1.614, 5.238, 6.557], [1.639, 5.25, 6.559], [1.625, 3.266, 6.509], [-4.84, 8.472, 6.527], [-4.878, 3.251, 6.54], [-1.644, 3.251, 6.54], [0.006, 2.617, 7.406], [0.014, 5.865, 7.452], [-3.253, 5.857, 7.449], [-6.474, 7.843, 7.421], [-3.272, 2.606, 7.469], [0.033, 0.643, 7.483], [-6.486, 5.864, 7.465], [-3.24, 7.826, 7.494], [-6.474, 8.509, 9.262], [-0.021, 3.249, 9.276], [-3.21, 5.227, 9.356], [-3.303, 3.246, 9.365], [0.009, 5.246, 9.393], [-3.244, 8.49, 9.368], [-6.479, 5.238, 9.337], [-9.669, 5.268, 9.405], [-1.645, 2.515, 9.994], [-1.618, 5.833, 10.171], [1.654, 5.882, 10.214], [1.618, 2.672, 10.174], [-1.648, 7.721, 10.302], [-4.886, 7.857, 10.223], [-4.849, 5.912, 10.2], [-8.034, 5.935, 10.357], [-5.085, 5.205, 11.986], [1.451, 4.011, 12.252], [-7.558, 5.877, 12.293], [-5.376, 8.771, 12.478], [-5.012, 2.998, 12.769], [-2.707, 2.894, 13.334], [-2.558, 5.256, 13.942], [0.776, 2.2, 13.508], [-5.724, 6.725, 13.646], [-0.437, 5.15, 15.143], [-2.851, 2.101, 15.752], [-6.63, 8.039, 17.137], [0.851, 3.1, 15.802], [-2.429, 4.928, 16.387], [-6.894, 9.805, 15.53], [-2.939, 9.385, 15.861], [-7.318, 5.733, 17.144], [-0.778, 1.469, 16.747], [-4.179, 3.564, 17.1], [-4.689, 7.702, 18.51], [-8.381, 9.284, 18.303], [-1.767, 5.819, 18.479], [-4.115, 9.929, 19.343], [-7.237, 11.321, 19.242], [-0.917, 7.922, 19.52], [-5.756, 6.41, 20.244], [-9.098, 8.039, 20.123], [-2.686, 4.592, 20.275], [-5.918, 10.045, 20.895], [0.525, 6.362, 20.719], [-2.826, 8.209, 20.994]]}}], "notes_on_the_results": {"notes": ["at electron barriers under 0.37 eV the Fermi level is inside r²SCAN's own conduction band, whose electrons may hold the barrier up", "the search could add or remove atoms at the chemical potentials given, as if from a reservoir, and the interface energy includes what that gained; had the two crystals been their only source, with pure elements left over, the same cells would give 1.03 J/m², or less if those elements reacted in turn"]}, "run_times": ["structure search with the learned potential PET-MAD, 2 runs (90 to 172 atoms): 281 to 579 s each on 16 vCPUs (AMD EPYC).", "r²SCAN relaxation in our DFT code, 2 runs (90 to 172 atoms): 128 to 195 s each on 16 vCPUs (Intel Xeon).", "r²SCAN single point in our DFT code (90 atoms): 550 s on 16 vCPUs (Intel Xeon).", "r²SCAN single point in our DFT code (172 atoms): 226 s on 16 vCPUs (Intel Xeon)."]}